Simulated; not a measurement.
{"formula": "BiAuCl6", "space_group": "P-1", "property": "refractive index and optical absorption", "method": {"name": "r²SCAN+rVV10 by independent particles, moved to HSE06's gap, without excitons, local fields, phonons or spin–orbit coupling", "program": "dft", "known_error": "In our tests on 54 crystals with direct gaps over 1.2 eV, it missed the refractive index measured below the gap by 3% on average, while Abbe numbers were about a quarter too high, and absorption near the edge was often only half the measured."}, "notes": ["If p, d or f levels of Bi and Au form a band edge, spin–orbit coupling mixes them, which can brighten a weak or forbidden transition, though not one that parity forbids, and can shrink the spread between polarisations.", "The onsets share the error of HSE06's gap. In our tests on 150 semiconductors to which it gave 1 to 4 eV, HSE06 missed the measured gap by 0.3 eV on average, and was up to about 1 eV too narrow in ionic ones.", "Coordinates of k are in the reciprocal axes of the conventional cell.", "The remaining notes are on the crystal's structure and ground state.", "In our tests on compounds of Rh, Ir, Pd, Pt or Au with oxygen or a halogen, the gap in r²SCAN+rVV10 was typically 30 to 50% narrower than HSE06's, which may itself be too wide."], "structure": {"cell": {"a": 6.869, "b": 10.105, "c": 13.688, "alpha": 105.51, "beta": 94.56, "gamma": 109.81}, "sites": [["Bi", "2i", 0.0259, 0.6866, 0.1297], ["Bi", "2i", 0.4069, 0.0737, 0.3791], ["Au", "1a", 0, 0, 0], ["Au", "1h", 0.5, 0.5, 0.5], ["Au", "2i", 0.2987, 0.6358, 0.7672], ["Cl", "2i", 0.0114, 0.942, 0.2754], ["Cl", "2i", 0.0472, 0.4661, 0.2176], ["Cl", "2i", 0.2249, 0.2857, 0.4896], ["Cl", "2i", 0.2427, 0.9522, 0.5146], ["Cl", "2i", 0.246, 0.9024, 0.0342], ["Cl", "2i", 0.2575, 0.1995, 0.9767], ["Cl", "2i", 0.2503, 0.8445, 0.7537], ["Cl", "2i", 0.2688, 0.5657, 0.0206], ["Cl", "2i", 0.2714, 0.6209, 0.4983], ["Cl", "2i", 0.342, 0.4218, 0.7739], ["Cl", "2i", 0.3564, 0.2619, 0.2473], ["Cl", "2i", 0.4086, 0.8145, 0.261]], "relaxed_in": "r²SCAN+rVV10", "starting_structure": "a measured one from the Crystallography Open Database"}, "values": {"refractive_index_at_long_wavelengths": 2.17, "electronic_permittivity": 4.69, "refractive_index_at_589_nm": 2.29, "refractive_index_at_589_nm_by_polarisation": {"perpendicular to the ab plane": 2.0, "at 3° from a": 2.37, "at 22° from b": 2.47}, "birefringence_at_long_wavelengths": 0.37, "birefringence_at_589_nm": 0.475, "abbe_number": 10, "onset_of_direct_absorption_at_1_per_μm_eV": 2.9, "onset_above_band_gap_eV": 0.16, "onset_of_direct_absorption_at_10_per_μm_eV": 3.26, "direct_absorption_at_589_nm_per_μm": 0, "efficiency_of_an_ideal_solar_cell_0.5_μm_thick_by_direct_absorption_percent": 6.1}, "ground_state": {"method": "r²SCAN+rVV10", "program": "dft", "energy_above_hull_meV_per_atom": 0, "magnetic_order": "none"}, "notes_on_the_results": {"notes": ["Every transition is moved up by 0.87 eV, which makes the least direct gap 2.77 eV, as in HSE06. The band gap in HSE06 is 2.74 eV, and without phonons nothing is absorbed between the two.", "The transition across r²SCAN+rVV10's least direct gap, at a point near k = (−0.51, 0.4, 0.23), is weak: its Kane energy 2|p|²/m is 0.03 eV, as a mean over polarisations. The first transition at that point whose mean Kane energy is 1 eV or more lies 2.42 eV higher.", "Some polarisation reaches 1 per μm at 2.79 eV, and at 2.96 eV all of them do, a spread of 0.16 eV. The first polarisation lies at 54° from a and the last at 3° from c, 62° apart.", "Up to 10 eV, the mean ε₂, smoothed by 0.1 eV, has peaks of 3.1 at 4.0 eV, 8.6 at 5.9 eV and 2.8 at 8.5 eV.", "Sunlight (AM1.5G) offers 3.6 mA/cm² above the band gap of 2.74 eV, of which a film 500 nm thick on a mirror, with no reflection at its front, absorbs 2.7. With only the radiative loss of a perfect absorber with that gap, a film's efficiency would be 6.1%."]}, "run_times": {"this_property": ["HSE06 single point with band energies (32 atoms, 8 k-points, bands at 6 k-points): 40 s on 32 vCPUs (AMD EPYC).", "r²SCAN+rVV10 single point with independent-particle optics (32 atoms, 24 k-points, 12-point k-mesh for the optics, 304 bands, k·p interpolation between the k-points): 1.8 min on 16 vCPUs (AMD EPYC).", "r²SCAN+rVV10 single point with independent-particle optics (32 atoms, 24 k-points, 1 k-point for the optics, 57 empty bands): 46 s on 16 vCPUs (AMD EPYC).", "Together these used 62 vCPU-minutes."]}}